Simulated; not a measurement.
{"formula": "Sr3YCoO6", "space_group": "R-3c", "property": "surface energy and band edges", "of": {"face": "(0 1 -1 2)", "terminations": ["half a plane of O, with Sr at 0.48 Å beneath it as cut", "half a plane of O, with O at 0.61 Å and SrY at 1.23 Å beneath it as cut"]}, "method": {"name": "r²SCAN+U (U = 2.3 eV on Co) on a slab", "program": "dft"}, "notes": ["The cut leaves half of one plane on each side, and a face that ends in a whole plane can have very different values.", "The cut breaks 18.4 Sr–O (2.56 to 2.70 Å), 4.6 Co–O (1.99 Å) and 4.6 Y–O (2.25 Å) bonds per nm², for the two new faces together.", "The slab's two sides differ, so its energy and stress are their means, and any pair of numbers is in the order of the terminations.", "With a U, the d or f electrons at a face may have several states, and no other was sought.", "The slab is bare and stoichiometric. A learned potential (PET-OMat) chose its cut.", "The remaining notes are on the crystal's structure and ground state.", "In a compound of low-spin Fe, Co or Ni without moments, the gap in r²SCAN+U can be too wide as well as too narrow."], "caution": "Some of these results are doubtful; see the notes after them.", "structure": {"cell": {"a": 9.689, "c": 11.137}, "sites": [["Sr", "18e", 0.3689, 0, 0.25], ["Y", "6a", 0, 0, 0.25], ["Co", "6b", 0, 0, 0], ["O", "36f", 0.0214, 0.1736, 0.393]], "relaxed_in": "r²SCAN+U (U = 2.3 eV on Co)", "starting_structure": "a guess, made by putting other elements into another crystal's structure, and relaxing or resizing it with learned potentials", "slab": {"atoms": 110, "thickness_A": 23.2, "surface_cell": {"a": 6.71, "b": 9.69, "gamma": 90.0}}}, "values": {"mean_surface_energy_J_per_m2": null, "ionisation_energy_eV": null, "electron_affinity_eV": null}, "ground_state": {"method": "r²SCAN+U", "program": "dft", "energy_above_hull_meV_per_atom": 0, "magnetic_order": "none"}, "notes_on_the_results": {"notes": ["As cut, the slab has an electric field inside, from a polar cut or from charge that passes between its sides, and it wasn't relaxed. Another termination of this face needn't have one. Such a field tilts a slab's levels, and makes its energy depend on its thickness. So its figures are unreliable, and none is given as a value."], "on_the_method": {"known_error": "None applies, since it gives no value."}}, "run_times": {"this_property": ["The learned potential PET-OMat, first guess at the structure, which DFT may not use (22 atoms): 7 s on 4 vCPUs (AMD EPYC).", "The learned potential PET-OMat, screening and relaxations of candidate slabs, 5 runs: from 50 s (at most 128 atoms, 1 face) to 5.1 min (at most 128 atoms, 12 faces) on 16 vCPUs (AMD EPYC), summing to 12 min.", "r²SCAN+U relaxation in a fixed cell, 7 runs (cell with vacuum): from 24 s (66 atoms, 6 k-points, 4 steps) to 14 min (132 atoms, 18 k-points, 6 steps) on 16 vCPUs, summing to 28 min.", "r²SCAN+U single point, 28 runs: from 11 s (66 atoms, 4 k-points, cell with vacuum) to 31 min (132 atoms, 45 k-points, cell with vacuum) on 16 vCPUs, summing to 2.5 h.", "r²SCAN+U single point, 4 runs (22 atoms): from 25 s (54 k-points) to 47 s (63 k-points) on 4 vCPUs (Intel Xeon), summing to 2.2 min.", "r²SCAN+U single point with band energies, 3 runs (cell with vacuum): from 1.7 min (110 atoms, 9 k-points, bands at 17 k-points) to 45 min (132 atoms, 45 k-points, bands at 17 k-points) on 16 vCPUs (Intel Xeon), summing to 50 min.", "r²SCAN+U single point with band energies, 2 runs (22 atoms, bands at 1 k-point): 12 s (3×3×3 k-mesh) and 13 s (32 k-points) on 4 vCPUs (Intel Xeon).", "HSE06 single point with band energies (22 atoms, 32 k-points, bands at 1 k-point): 18 s on 16 vCPUs (AMD EPYC).", "HSE06 single point, 3 runs (cell with vacuum): from 53 s (66 atoms, 4 k-points) to 17 min (88 atoms, 6 k-points) on 16 vCPUs, summing to 19 min.", "Together these used 69 vCPU-hours.", "These runs were for 9 cuts of its faces together."]}}